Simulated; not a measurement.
{"formula": "Cu3Al", "space_group": "Pm-3m", "property": "surface energy and work function", "of": {"face": "(1 1 0)", "terminations": ["2 Cu, with CuAl at 1.29 Å beneath it as cut", "CuAl, with 2 Cu at 1.29 Å beneath it as cut"]}, "method": {"name": "r²SCAN on a slab", "program": "dft", "known_error": "In our r²SCAN tests, work functions were 0.2 eV too low on average and up to 0.7 (37 faces of 16 crystals), and five elements' mean surface energies within 21% of measurement; compounds' are untested."}, "notes": ["The surface stress is rough: in our test on one face of a metal, it went from 0.8 to 1.9 N/m with the mesh and the thickness.", "The cut breaks 32.0 Cu–Al (2.57 Å) and 32.0 Cu–Cu (2.57 Å) bonds per nm², for the two new faces together.", "The slab's two sides differ, so its energy and stress are their means, and any pair of numbers is in the order of the terminations.", "The slab is bare and stoichiometric. A learned potential (PET-OMat) chose its cut and starting positions, from which r²SCAN relaxed it, with its middle held. A reconstruction may have been missed, and no other thickness was tried."], "values": {"mean_surface_energy_J_per_m2": 1.81, "work_function_eV": [4.41, 4.26], "mean_tensile_surface_stress_averaged_over_directions_N_per_m": 1.4, "outer_atoms_move_out_from_slab_middle_A": [{"Cu": -0.12}, {"Al": -0.05, "Cu": -0.08}]}, "structure": {"cell": {"a": 3.642}, "sites": [["Cu", "3c", 0, 0.5, 0.5], ["Al", "1a", 0, 0, 0]], "relaxed_in": "r²SCAN", "starting_structure": "an ordered model of a disordered alloy, made by putting other elements into a structure from the Materials Project or the Crystallography Open Database and relaxing it with the learned potential PET-OMat", "slab": {"atoms": 24, "thickness_A": 15.4, "surface_cell": {"a": 3.64, "b": 5.15, "gamma": 90.0}}}, "ground_state": {"method": "r²SCAN", "program": "dft", "energy_above_hull_meV_per_atom": 11, "magnetic_order": "none"}, "notes_on_the_results": {"notes": ["Another cut of this face gives 1.73 J/m².", "Another cut of this face gives 1.82 J/m².", "The remaining notes are on the crystal's structure and ground state.", "The crystal lies 11 meV per atom above another structure of this formula, one from the Materials Project in space group Pmmn."]}, "run_times": {"this_property": ["The learned potential PET-OMat, first guess at the structure, which DFT may not use (4 atoms): 5 s on 4 vCPUs (AMD EPYC).", "The learned potential PET-OMat, screening and relaxations of candidate slabs, 3 runs (at most 112 atoms): from 25 s (1 face) to 79 s (8 faces) on 16 vCPUs, summing to 2.4 min.", "r²SCAN relaxation in a fixed cell, 2 runs (cell with vacuum): 14 s (16 atoms, 100 k-points, 4 steps) and 26 s (28 atoms, 49 k-points, 5 steps) on 4 vCPUs.", "r²SCAN relaxation in a fixed cell, 3 runs (cell with vacuum): from 38 s (24 atoms, 70 k-points, 4 steps) to 65 s (48 atoms, 35 k-points, 5 steps) on 16 vCPUs (AMD EPYC), summing to 2.4 min.", "r²SCAN single point, 6 runs: from 12 s (4 atoms, 4,050 k-points) to 37 s (8 atoms, 2,288 k-points) on 4 vCPUs, summing to 2.5 min.", "r²SCAN single point, 3 runs (cell with vacuum): from 35 s (24 atoms, 165 k-points) to 79 s (48 atoms, 88 k-points) on 16 vCPUs, summing to 3.2 min.", "Together these used 2.3 vCPU-hours.", "These runs were for 5 cuts of its faces together."]}}